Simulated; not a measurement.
{"material": "V(110) on RuO₂(110) (rutile structure)", "family": "metal films on ceramics with which they would react", "design": {"metal": "V(110)", "substrate": "RuO2(110)"}, "interface": "V(110) on RuO₂(110) (rutile structure)", "metal_structure": "bcc", "model": "A clean film on a clean face, at 0 K. It is strained to a common cell with at least six of its atoms to a layer, and never to a smaller one or a multiple of that, even where the two lattices match, so it usually meets the face at many different sites. The work of adhesion is the work to part them, or twice the metal's surface energy if that is less. The contact angle follows from it by the Young–Dupré equation.", "method": "r²SCAN+rVV10 with PAW at 450 eV, in the DFT code. The learned potential PET-MAD searched for the face's reconstruction and the film's placing, and DFT relaxed the lowest that it found, with the ceramic's lower half held and the film's outer layers rigid. There is no dipole correction. Each material's crystal and surface energy, and an insulator's band edges, were calculated once beforehand, and aren't among this design's timed runs.", "check_against_measurements": {"summary": "This method failed its check. On 45 pairs that would react, changes in the work of adhesion were 1.3 J/m² from those of liquid drops, mostly read at second hand, where 0.45 was allowed and predicting none gives 0.94. Under half of the large changes had the right sign. The drops' works were divided by 0.78, for temperature. A real drop lies on the products of its reaction, while this film lies on the unreacted crystal. The angle was not scored, and the height and any barrier are unchecked.", "properties": {}}, "caution": "Some of these results are doubtful; see the notes after them.", "work_of_adhesion_J_per_m2": 5.69, "work_to_part_J_per_m2": 5.69, "work_to_part_before_sides_relax_J_per_m2": 7.51, "work_to_part_by_PET_MAD_J_per_m2": 5.32, "given_back_as_sides_relax_J_per_m2": {"film": 0.3, "ceramic": 1.51}, "contact_angle_degrees": 19, "metal_surface_energy_J_per_m2": 2.92, "ceramic_surface_energy_mean_of_both_faces_J_per_m2": 1.71, "first_layer_above_highest_ceramic_atom_angstrom": 0.95, "first_layer_to_nearest_ceramic_atom": {"V–O": {"least_angstrom": 1.9, "mean_angstrom": 1.98, "film_atoms": 12, "film_atoms_near_the_least": 12, "near_means_within_angstrom": 0.35}, "V–Ru": {"least_angstrom": 2.46, "mean_angstrom": 2.54, "film_atoms": 12, "film_atoms_near_the_least": 12, "near_means_within_angstrom": 0.35}}, "in_the_top_angstrom_of_a_cell_of_the_bare_face": "1 O", "area_angstrom2": 78.4, "film_principal_strains": [0.0535, -0.0093], "angle_as_laid_between_film_shortest_in_plane_bond_and_face_shortest_repeat_degrees": 11.5, "k_mesh": [3, 3, 1], "crystals": ["RuO₂ is indexed in P42/mnm, with a = 4.467 Å, c = 3.104 Å, as DFT relaxed it. It started from the Crystallography Open Database's entry 9007541, which PET-MAD relaxed first."], "structure_relaxed_by_PET_MAD": {"cell_angstrom": [[-6.317, 6.208, 0.0], [-6.317, -6.208, 0.0], [0.0, 0.0, 27.026]], "elements": ["O", "O", "O", "O", "Ru", "Ru", "Ru", "Ru", "Ru", "Ru", "Ru", "Ru", "O", "O", "O", "O", "O", "O", "O", "O", "O", "O", "O", "O", "O", "O", "O", "O", "Ru", "Ru", "Ru", "Ru", "Ru", "Ru", "Ru", "Ru", "O", "O", "O", "O", "O", "O", "O", "O", "O", "O", "O", "O", "O", "O", "O", "O", "Ru", "Ru", "Ru", "Ru", "Ru", "Ru", "Ru", "Ru", "O", "O", "O", "O", "O", "O", "O", "O", "O", "O", "O", "O", "V", "V", "V", "V", "V", "V", "V", "V", "V", "V", "V", "V", "V", "V", "V", "V", "V", "V", "V", "V", "V", "V", "V", "V", "V", "V", "V", "V", "V", "V", "V", "V", "V", "V", "V", "V", "V", "V", "V", "V", "V", "V", "V", "V", "V", "V", "V", "V"], "positions_angstrom": [[-3.16, 3.102, 5.5], [-3.16, -0.001, 5.5], [-9.477, -0.001, 5.5], [-9.477, 3.102, 5.5], [-6.318, -3.105, 6.749], [-6.318, 6.206, 6.749], [-6.318, -0.002, 6.749], [-6.318, 3.102, 6.749], [-9.477, -1.553, 6.582], [-3.16, 1.551, 6.582], [-9.477, 1.551, 6.582], [-3.16, -1.553, 6.582], [-5.114, 4.654, 6.62], [-5.114, 1.55, 6.62], [-5.114, -4.657, 6.62], [-5.114, -1.553, 6.62], [-7.522, -1.554, 6.62], [-7.522, -4.658, 6.62], [-7.522, 1.55, 6.62], [-7.522, 4.654, 6.62], [-3.159, 3.103, 7.896], [-3.159, -0.001, 7.896], [-9.477, -0.001, 7.896], [-3.159, -3.104, 7.896], [-6.317, -3.104, 8.608], [-0.0, -0.0, 8.608], [-6.317, -0.0, 8.608], [-6.317, 3.104, 8.608], [-3.159, 3.104, 9.824], [-3.159, -0.0, 9.824], [-9.476, -0.0, 9.824], [-3.159, -3.104, 9.824], [-6.317, -1.552, 9.824], [-6.317, -4.656, 9.824], [-6.317, 1.552, 9.824], [-6.317, 4.656, 9.824], [-8.246, -1.552, 9.824], [-1.929, 1.552, 9.824], [-8.246, 1.552, 9.824], [-1.929, -1.552, 9.824], [-10.705, -1.552, 9.824], [-4.388, 1.552, 9.824], [-10.705, 1.552, 9.824], [-4.388, -1.552, 9.824], [-6.326, -3.113, 11.096], [0.011, 0.01, 11.098], [-6.326, 0.02, 11.13], [-6.304, 3.086, 11.127], [-3.21, 3.131, 11.716], [-3.132, 0.009, 11.765], [-9.415, -0.032, 11.716], [-3.175, -3.118, 11.765], [-6.231, -3.128, 13.166], [-0.088, 0.019, 13.17], [-6.323, -0.063, 13.242], [-6.304, 3.159, 13.242], [-9.475, -1.554, 12.907], [-3.197, 1.609, 12.894], [-9.432, 1.487, 12.896], [-3.159, -1.556, 12.964], [-5.096, 4.751, 13.235], [-5.103, 1.524, 13.438], [-5.057, -4.74, 13.381], [-5.065, -1.574, 13.128], [-7.538, -1.652, 13.24], [-7.578, -4.576, 13.395], [-7.525, 1.575, 13.443], [-7.572, 4.668, 13.158], [-3.464, 3.13, 14.312], [-3.165, 0.153, 14.264], [-9.165, -0.026, 14.315], [-9.469, 2.949, 14.262], [-7.533, 0.587, 15.291], [-10.88, 3.893, 15.135], [-10.175, 1.291, 15.284], [-9.476, -1.552, 15.423], [-13.288, 4.34, 15.173], [-12.628, 1.552, 15.106], [-11.974, -1.238, 15.17], [-11.411, -3.694, 15.29], [-15.085, 1.814, 15.284], [-14.383, -0.792, 15.132], [-7.796, 2.967, 15.22], [-11.146, 6.344, 15.226], [-6.316, 1.548, 17.343], [-9.476, 4.653, 17.301], [-8.972, 2.111, 17.376], [-8.444, -0.484, 17.443], [-12.14, 5.219, 17.328], [-11.624, 2.644, 17.292], [-11.079, 0.006, 17.301], [-10.507, -2.628, 17.441], [-14.188, 3.09, 17.3], [-13.64, 0.452, 17.292], [-13.128, -2.123, 17.325], [-16.295, 0.985, 17.377], [-7.372, 0.514, 19.422], [-10.531, 3.618, 19.422], [-10.004, 1.032, 19.422], [-9.478, -1.555, 19.422], [-13.163, 4.135, 19.422], [-12.637, 1.549, 19.422], [-12.11, -1.038, 19.422], [-11.584, -3.624, 19.422], [-15.269, 2.066, 19.422], [-14.742, -0.52, 19.422], [-7.899, 3.101, 19.422], [-11.057, 6.204, 19.422], [-6.319, 1.549, 21.526], [-9.478, 4.653, 21.526], [-8.952, 2.066, 21.526], [-8.425, -0.52, 21.526], [-12.11, 5.17, 21.526], [-11.584, 2.583, 21.526], [-11.057, -0.003, 21.526], [-10.531, -2.59, 21.526], [-14.216, 3.101, 21.526], [-13.69, 0.514, 21.526], [-13.163, -2.072, 21.526], [-16.322, 1.032, 21.526]]}, "structure_relaxed_by_DFT": {"cell_angstrom": [[-6.317, 6.208, 0.0], [-6.317, -6.208, 0.0], [0.0, 0.0, 27.026]], "elements": ["O", "O", "O", "O", "Ru", "Ru", "Ru", "Ru", "Ru", "Ru", "Ru", "Ru", "O", "O", "O", "O", "O", "O", "O", "O", "O", "O", "O", "O", "O", "O", "O", "O", "Ru", "Ru", "Ru", "Ru", "Ru", "Ru", "Ru", "Ru", "O", "O", "O", "O", "O", "O", "O", "O", "O", "O", "O", "O", "O", "O", "O", "O", "Ru", "Ru", "Ru", "Ru", "Ru", "Ru", "Ru", "Ru", "O", "O", "O", "O", "O", "O", "O", "O", "O", "O", "O", "O", "V", "V", "V", "V", "V", "V", "V", "V", "V", "V", "V", "V", "V", "V", "V", "V", "V", "V", "V", "V", "V", "V", "V", "V", "V", "V", "V", "V", "V", "V", "V", "V", "V", "V", "V", "V", "V", "V", "V", "V", "V", "V", "V", "V", "V", "V", "V", "V"], "positions_angstrom": [[-3.16, 3.102, 5.5], [-3.16, -0.001, 5.5], [-9.477, -0.001, 5.5], [-9.477, 3.102, 5.5], [-6.318, -3.105, 6.749], [-6.318, 6.206, 6.749], [-6.318, -0.002, 6.749], [-6.318, 3.102, 6.749], [-9.477, -1.553, 6.582], [-3.16, 1.551, 6.582], [-9.477, 1.551, 6.582], [-3.16, -1.553, 6.582], [-5.114, 4.654, 6.62], [-5.114, 1.55, 6.62], [-5.114, -4.657, 6.62], [-5.114, -1.553, 6.62], [-7.522, -1.554, 6.62], [-7.522, -4.658, 6.62], [-7.522, 1.55, 6.62], [-7.522, 4.654, 6.62], [-3.159, 3.103, 7.896], [-3.159, -0.001, 7.896], [-9.477, -0.001, 7.896], [-3.159, -3.104, 7.896], [-6.317, -3.104, 8.608], [-0.0, -0.0, 8.608], [-6.317, -0.0, 8.608], [-6.317, 3.104, 8.608], [-3.159, 3.104, 9.824], [-3.159, 0.0, 9.824], [-9.476, 0.0, 9.824], [-3.159, -3.104, 9.824], [-6.317, -1.552, 9.824], [-6.317, -4.656, 9.824], [-6.317, 1.552, 9.824], [-6.317, 4.656, 9.824], [-8.246, -1.552, 9.824], [-1.929, 1.552, 9.824], [-8.246, 1.552, 9.824], [-1.929, -1.552, 9.824], [-10.705, -1.552, 9.824], [-4.388, 1.552, 9.824], [-10.705, 1.552, 9.824], [-4.388, -1.552, 9.824], [-6.313, -3.109, 11.076], [-0.003, 0.006, 11.076], [-6.314, 0.007, 11.093], [-6.319, 3.097, 11.093], [-3.208, 3.129, 11.706], [-3.135, 0.01, 11.732], [-9.419, -0.023, 11.706], [-3.176, -3.111, 11.732], [-6.238, -3.126, 13.167], [-0.071, 0.027, 13.166], [-6.315, -0.051, 13.276], [-6.309, 3.159, 13.276], [-9.471, -1.55, 12.879], [-3.191, 1.597, 12.856], [-9.434, 1.51, 12.855], [-3.154, -1.55, 12.87], [-5.093, 4.743, 13.218], [-5.093, 1.533, 13.428], [-5.042, -4.727, 13.339], [-5.032, -1.576, 13.23], [-7.532, -1.635, 13.22], [-7.584, -4.58, 13.344], [-7.531, 1.575, 13.43], [-7.594, 4.682, 13.232], [-3.397, 3.12, 14.296], [-3.14, 0.129, 14.242], [-9.226, -0.012, 14.297], [-9.484, 2.978, 14.241], [-7.554, 0.594, 15.299], [-10.881, 3.843, 15.203], [-10.174, 1.287, 15.322], [-9.47, -1.55, 15.396], [-13.283, 4.362, 15.154], [-12.629, 1.554, 15.116], [-11.974, -1.253, 15.152], [-11.386, -3.695, 15.299], [-15.083, 1.822, 15.323], [-14.373, -0.736, 15.198], [-7.804, 3.009, 15.222], [-11.136, 6.306, 15.221], [-6.312, 1.553, 17.334], [-9.471, 4.656, 17.309], [-8.974, 2.107, 17.39], [-8.439, -0.482, 17.447], [-12.13, 5.229, 17.352], [-11.618, 2.629, 17.332], [-11.057, 0.001, 17.329], [-10.504, -2.619, 17.446], [-14.204, 3.107, 17.33], [-13.643, 0.478, 17.333], [-13.13, -2.124, 17.352], [-16.287, 0.999, 17.39], [-7.367, 0.517, 19.369], [-10.526, 3.62, 19.369], [-9.999, 1.034, 19.369], [-9.473, -1.553, 19.369], [-13.158, 4.138, 19.369], [-12.631, 1.551, 19.369], [-12.105, -1.035, 19.369], [-11.578, -3.622, 19.369], [-15.264, 2.068, 19.369], [-14.737, -0.518, 19.369], [-7.893, 3.103, 19.369], [-11.052, 6.207, 19.369], [-6.314, 1.551, 21.473], [-9.473, 4.655, 21.473], [-8.946, 2.068, 21.473], [-8.42, -0.518, 21.473], [-12.105, 5.172, 21.473], [-11.578, 2.586, 21.473], [-11.052, -0.001, 21.473], [-10.526, -2.587, 21.473], [-14.211, 3.103, 21.473], [-13.684, 0.517, 21.473], [-13.158, -2.07, 21.473], [-16.316, 1.034, 21.473]]}, "notes_on_the_results": {"known_limit": "There is no Hubbard U, and no spin unless the metal is a magnet, so the oxide's metal ions at the cut face may be poorly described. ", "warnings": ["The ceramic itself would cleave for less than the work of adhesion, at 3.43 J/m².", "By PET-MAD's energies of known phases, these two would react, by 1.02 eV an atom. This is their contact before any new phase has grown."]}, "run_times": ["search of a film's placings with PET-MAD (120 atoms): 75 s on 16 vCPUs (AMD EPYC).", "r²SCAN+rVV10 relaxation of a slab, 5 runs (48 to 120 atoms): 46 to 1,121 s each on 16 vCPUs (Intel Xeon)."]}